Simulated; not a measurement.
{"formula": "Ag3InGa2Se6", "space_group": "I-4", "property": "Seebeck coefficient against doping and temperature", "of": {"carriers": "holes"}, "method": {"name": "Boltzmann equation at a constant relaxation time, on r²SCAN's bands with spin–orbit coupling and without rVV10", "program": "The DFT code and BoltzTraP2 26.3.1", "known_error": "In our tests on 18 doped crystals with gaps under 1 eV in r²SCAN, it missed 76 measured coefficients by 24 μV/K in the median, and nine in ten by under 100. Our checks add no k-points between the lines that a note describes, so a value can occasionally be off by several times what they show, above all where many bands cross near an edge, as in a supercell."}, "notes": ["Each mass is that of one parabolic band with as many holes and the same conductivity or Seebeck coefficient. Those are of the holes alone, and count the undoped crystal's own among them.", "The values without an axis are for grains of all orientations side by side.", "While one sign of carrier conducts, the coefficient depends on how the relaxation time changes with energy, and not on its length. The second set of values has scattering in proportion to the density of states, which in doped crystals missed measurements by more, nearly always falling short, and sometimes had the wrong sign.", "Doping only moves the Fermi level in the static crystal's bands, which is crude at 10²¹ per cm³. Phonon drag and polarons are left out, and whether the crystal can be so doped or so heated isn't calculated.", "The remaining notes are on the crystal's structure and ground state.", "r²SCAN+rVV10 puts Cu's and Ag's filled d levels too high, so such a compound's gap is typically 0.6 to 1.1 eV too narrow, and can close."], "caution": "Some of these results are doubtful; see the notes after them.", "structure": {"cell": {"a": 6.027, "c": 33.686}, "sites": [["Ag", "2a", 0, 0, 0], ["Ag", "2c", 0, 0.5, 0.25], ["Ag", "4e", 0, 0, 0.3364], ["Ag", "4f", 0, 0.5, 0.5798], ["In", "4e", 0, 0, 0.166], ["Ga", "2b", 0, 0, 0.5], ["Ga", "2d", 0, 0.5, 0.75], ["Ga", "4f", 0, 0.5, 0.0804], ["Se", "8g", 0.2189, 0.2512, 0.46], ["Se", "8g", 0.229, 0.2606, 0.1204], ["Se", "8g", 0.2341, 0.2666, 0.7904]], "relaxed_in": "r²SCAN+rVV10", "starting_structure": "a calculated one from the Materials Project"}, "values": {"net_doping_per_cm3": [1e+18, 1e+19, 1e+20, 1e+21], "seebeck_coefficient_microvolt_per_K": {"300 K": [450, 264, 127, 56], "600 K": [596, 405, 227, 97], "900 K": [null, 466, 294, 133]}, "seebeck_coefficient_with_scattering_by_density_of_states_microvolt_per_K": {"300 K": [351, 163, 35, 2], "600 K": [378, 284, 110, 10], "900 K": [-426, -8, 171, 37]}, "seebeck_coefficient_by_axis_microvolt_per_K": {"a": {"300 K": [487, 297, 143, 57], "600 K": [616, 424, 240, 100], "900 K": [20, 477, 303, 136]}, "c": {"300 K": [415, 228, 98, 54], "600 K": [563, 372, 201, null], "900 K": [null, 443, 276, null]}}, "conductivity_over_relaxation_time_1e18_per_ohm_m_s": {"300 K": [0.047, 0.44, 3.3, 19], "600 K": [0.029, 0.28, 2.5, 16], "900 K": [0.052, 0.2, 1.9, 14]}, "conductivity_over_relaxation_time_by_axis_1e18_per_ohm_m_s": {"a": {"300 K": [0.035, 0.35, 3.2, 20], "600 K": [0.027, 0.27, 2.5, 17], "900 K": [0.051, 0.2, 1.9, 15]}, "c": {"300 K": [0.07, 0.63, 3.6, 17], "600 K": [0.032, 0.31, 2.6, null], "900 K": [0.054, 0.2, 1.8, null]}}, "undoped_seebeck_coefficient_microvolt_per_K": {"600 K": -461, "900 K": -325}, "undoped_seebeck_coefficient_with_scattering_by_density_of_states_microvolt_per_K": {"600 K": -559, "900 K": -356}, "undoped_seebeck_coefficient_by_axis_microvolt_per_K": {"a": {"600 K": -463, "900 K": -322}, "c": {"600 K": -456, "900 K": -332}}, "undoped_conductivity_over_relaxation_time_1e18_per_ohm_m_s": {"600 K": 0.0051, "900 K": 0.091}, "undoped_conductivity_over_relaxation_time_by_axis_1e18_per_ohm_m_s": {"a": {"600 K": 0.0049, "900 K": 0.088}, "c": {"600 K": 0.0055, "900 K": 0.097}}, "undoped_carriers_of_each_sign_per_cm3": {"600 K": 1.9e+16, "900 K": 3.9e+17}, "fermi_level_below_the_valence_band_top_eV": {"300 K": [-0.07, 0.0, 0.08, 0.23], "600 K": [-0.22, -0.1, 0.03, 0.21], "900 K": [-0.4, -0.23, -0.05, 0.17]}, "conductivity_mass_in_electron_masses": {"300 K": [0.6, 0.64, 0.84, 1.5], "600 K": [0.98, 0.99, 1.1, 1.7], "900 K": [1.4, 1.4, 1.5, 2.0]}, "seebeck_mass_in_electron_masses": {"300 K": [0.72, 0.76, 1.0, 1.9], "600 K": [1.1, 1.2, 1.3, 1.7], "900 K": [null, 1.5, 1.5, 1.7]}, "highest_power_factor_over_relaxation_time_1e10_W_per_m_K2_s": {"300 K": 6.2, "600 K": 17, "900 K": null}, "doping_at_that_power_factor_per_cm3": {"300 K": 8e+20, "600 K": 5e+20, "900 K": null}, "seebeck_coefficient_at_that_power_factor_microvolt_per_K": {"300 K": 64, "600 K": 131, "900 K": null}, "with_a_coefficient_of_at_least_100_microvolt_per_K": {"highest_power_factor_over_relaxation_time_1e10_W_per_m_K2_s": {"300 K": 5.6}, "doping_at_that_power_factor_per_cm3": {"300 K": 2e+20}, "seebeck_coefficient_at_that_power_factor_microvolt_per_K": {"300 K": 101}}, "gap_of_these_bands_eV": 0.68}, "ground_state": {"method": "r²SCAN+rVV10", "program": "dft", "energy_above_hull_meV_per_atom": 1, "magnetic_order": "none"}, "notes_on_the_results": {"notes": ["The undoped crystal's own electrons and holes change the coefficient by 10 μV/K or more up to 10¹⁹ per cm³ at 900 K, and the second set's often at heavier doping and lower temperature too. Those values hang on the gap, and on giving electrons and holes the same relaxation time. r²SCAN usually makes a gap too narrow. HSE06 gives these bands a gap of 1.21 eV.", "The bands have a gap of 0.68 eV, against a gap of 0.72 eV without spin–orbit coupling.", "The sums count the calculated bands' states within 1.2 eV of the band edges, with BoltzTraP2's limit on the Fermi function's argument (fd._FD_XMAX) set to 60. For the second set, our script finds the mean squared velocity at each energy in bins of 0.005 meV, on up to eight randomly shifted k-meshes.", "BoltzTraP2 interpolated the bands from 375 k-points that symmetry leaves distinct, and misses further points near the edges by about 3 meV. The crystal's lattice planes lie up to 16.8 Å apart, so each k-point near a band edge was put on a line of 16 across the zone, at right angles to those planes. As a check, the sums were repeated with lines of half as many, and with a Fourier series that is smoother from one line to the next, each time with other random shifts. That changes the given tables of Seebeck coefficients and conductivities by 5% or less, with a coefficient's size taken as at least 86 μV/K and at most 500. Any that it changes by over 5%, or doesn't give, is null, as is an axis's coefficient wherever its conductivity is. So is any mass or power factor that rests on one, or itself changes by over 10%, or whose best doping isn't settled. A Seebeck mass is also null where the coefficient is under 10 μV/K in size.", "The undoped values hang on the gap, and the coefficient above all on the assumption that electrons and holes have the same relaxation time. At 600 K they hold only for a perfect crystal, since a real one's defects can outnumber so few carriers. At 300 K so few carriers cross the gap that they aren't given.", "The highest power factor is sought among the dopings of 10¹⁷ to 10²¹ per cm³ that give the coefficient the carriers' own sign, and leave the Fermi level within 0.5 eV of the gap. At 300 K its coefficient is under 100 μV/K in size, so the carriers' own conduction of heat would leave a poor thermoelectric."]}, "run_times": {"this_property": ["r²SCAN single point, 2 runs (24 atoms): 25 s (25 k-points) and 48 s (72 k-points) on 4 vCPUs (Intel Xeon 6975P-C).", "r²SCAN single point with band energies (24 atoms, 49 k-points, bands at 44 k-points): 1.7 min on 4 vCPUs (Intel Xeon 6975P-C).", "r²SCAN single point with band energies (24 atoms, 49 k-points, bands at 3 k-points): 24 s on 16 vCPUs (AMD EPYC).", "r²SCAN+SOC single point with band energies, 4 runs (24 atoms, 49 k-points): from 88 s (bands at 15 k-points) to 5.1 min (bands at 54 k-points) on 16 vCPUs (Intel Xeon), summing to 12 min.", "r²SCAN+SOC single point with band energies, 3 runs (24 atoms, 49 k-points): from 5.7 min (bands at 92 k-points) to 9.9 min (bands at 91 k-points) on 16 vCPUs (Intel Xeon), summing to 22 min.", "BoltzTraP2, band interpolation and Boltzmann transport, 3 runs (24 atoms, 28 bands): from 21 s (375 irreducible k-points) to 34 s (225 irreducible k-points) on 4 vCPUs (AMD EPYC), summing to 88 s.", "Together these used 9.4 vCPU-hours."]}}